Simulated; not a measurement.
{"material": "amorphous SiO₂/largely crystalline HfO₂ with an oxide layer of 75% Na and 25% Li", "family": "dipole layers between amorphous silica and largely crystalline hafnia", "design": {"dopant": "Li", "codopant": "Na", "share": 75}, "added_cations_1e14_per_cm2": {"Li": 1.81, "Na": 5.44}, "method": "Learned potentials made this structure. NEP89 quenched the two films, and PET-MAD relaxed them, and then, with every mass set to 25 u, melted the middle of the stack at 5000 K, held it at 3200 K for 4.5 ps, cooled it to 1400 K in 9 ps and then to 100 K, and relaxed it. r²SCAN at 500 eV (PAW, Γ point, dipole correction) then relaxed it for up to 12 steps, towards 0.12 eV/Å. Atoms tagged 0 stayed where the potentials put them, and those tagged 2 moved as one body. The undoped stacks' and crystalline oxides' values were calculated beforehand in the DFT code, with the same PAW files. A threshold shift is the vacuum step of a blank, which is the same stack with a layer of HfO₂, less this stack's.", "check_against_measurements": "This method missed its check: for six elements, differences between mean shifts were 0.32 V off, where 0.25 was allowed and predicting no change gives 0.44. That supports a large change's direction, and not its size. The other quantities are unchecked. No measured shift was compared for Li. No measured shift was compared for Na.", "limits": "There is no silicon channel, gate metal or fixed charge, and the layer was put at the interface by hand. The potentials have no explicit long-range electrostatics. PET-MAD's energies favour large dipoles more than r²SCAN's do, so it probably exaggerates differences between layers. The slab's free faces can set its gap. The melt's height is fixed by an assumed volume for each oxide, which the added thickness mostly repeats.", "note": "This is one small glass. Its step scatters from glass to glass by 0.6 to 1.2 V, depending on the layer, so only the mean of many is a prediction. A state's shares are as the DFT code divides it among the atoms, and another division would give other shares.", "zero_of_the_shifts": "The blank only adds HfO₂ to HfO₂, which should shift nothing, yet its vacuum step lies 0.26 ± 0.05 V from that of the stack with no layer, for an unknown cause. So the zero of these shifts is unsure by about that much, and those from the blank were mostly more negative than the measured ones.", "threshold_shift_of_all_cells_V": {"mean": -1.454, "standard_error": 0.088, "cells": 125, "mean_from_the_stack_with_no_layer": -1.189}, "r2SCAN": {"vacuum_step_hafnia_less_silica_eV": 0.233, "slab_gap_eV": 3.776, "highest_filled_state_shares": {"O": 0.94, "Si": 0.0, "Hf": 0.05, "Na": 0.0, "Li": 0.01}, "lowest_empty_state_shares": {"O": 0.66, "Si": 0.24, "Hf": 0.01, "Na": 0.08, "Li": 0.01}, "threshold_shift_V": -1.907, "largest_force_left_eV_per_angstrom": 0.092, "dopants": {"Li": {"effective_coordination_number": 2.9, "oxygen_bond_angstrom": 1.903, "share_of_its_oxygens_on_Si": 0.67, "share_of_its_oxygens_on_Hf": 0.5}, "Na": {"effective_coordination_number": 4.2, "oxygen_bond_angstrom": 2.407, "share_of_its_oxygens_on_Si": 0.68, "share_of_its_oxygens_on_Hf": 0.54}}, "Si_O_Si_bridges": 42, "oxygens_on_one_Si": 12, "O_O_bonds": 0}, "structure_from_the_learned_potentials": {"cell_angstrom": [10.5, 10.5, 28.0], "elements": "O O O Si O O O Si Si Si O O O O Si O O O O O O O O O O Si Si O O O Si Si O Si O O Si O O O Si Si Si O Si O O Si O O O O O O O O Si O Si O O Si Si O Si O Si Si O Si O O O Hf O O Hf O O Hf O O O Hf O O Hf Hf Hf O O Hf Hf O O O Hf Hf O O O O O O O Hf O Hf Hf Hf O O O O O O O Hf O O Hf O O Hf O Hf O O O Hf Hf O Hf O O O O O O O O Hf Hf O Na Na O Na Na O Na O O Na Li Li", "tags": "100111011010110110000010100110101110001000001010011100100010110000110111221221111112122221112211212222122111121212221111221121111111212112222121111111111111", "positions_angstrom": [[6.303, 2.438, 15.076], [8.244, 7.063, 5.139], [1.873, 1.411, 6.958], [2.919, 5.231, 11.211], [3.536, 6.308, 12.255], [2.176, 6.255, 10.166], [1.326, 9.439, 7.227], [7.208, 6.266, 10.968], [9.9, 2.575, 9.658], [7.905, 9.722, 8.434], [7.071, 2.198, 12.221], [9.821, 8.393, 6.417], [8.389, 7.214, 11.355], [4.842, 3.591, 12.64], [4.308, 3.884, 6.347], [6.187, 0.716, 17.085], [5.823, 2.923, 10.126], [9.495, 9.501, 8.764], [7.973, 9.884, 5.223], [5.726, 4.216, 5.624], [7.394, 2.097, 5.491], [3.8, 10.243, 7.452], [7.693, 8.171, 14.148], [7.485, 3.846, 7.54], [7.314, 5.902, 9.294], [7.238, 3.66, 5.927], [0.405, 1.994, 6.707], [1.728, 2.063, 13.277], [6.997, 4.821, 11.641], [1.698, 5.361, 7.694], [6.292, 0.886, 15.48], [2.68, 9.256, 8.075], [3.867, 4.415, 10.243], [2.553, 10.114, 11.2], [2.995, 1.238, 11.257], [7.784, 0.582, 7.553], [1.443, 4.853, 6.163], [3.001, 4.612, 5.653], [5.774, 7.242, 11.251], [8.394, 4.509, 5.149], [8.338, 4.94, 8.398], [3.43, 1.327, 7.348], [1.965, 6.646, 8.633], [0.536, 7.417, 8.69], [8.287, 9.645, 13.938], [4.382, 4.26, 7.951], [9.286, 4.099, 9.451], [0.031, 8.687, 7.82], [7.431, 8.528, 7.396], [2.402, 9.71, 9.6], [0.782, 2.455, 10.51], [8.004, 10.266, 12.388], [0.649, 3.451, 6.07], [0.347, 5.81, 5.36], [6.902, 9.622, 9.644], [4.195, 2.248, 6.26], [9.213, 5.822, 5.675], [9.158, 5.789, 7.302], [6.117, 3.447, 11.753], [9.852, 1.128, 5.827], [4.968, 0.226, 14.797], [1.882, 2.446, 11.735], [8.248, 0.815, 5.999], [3.086, 7.684, 8.014], [8.273, 8.459, 5.98], [10.147, 2.132, 8.103], [4.464, 7.675, 12.206], [4.504, 3.329, 9.28], [3.798, 1.894, 8.82], [8.459, 1.373, 12.079], [3.85, 9.083, 11.581], [9.863, 9.526, 14.115], [9.206, 1.045, 20.586], [5.282, 9.882, 21.286], [4.807, 4.604, 16.377], [4.008, 2.739, 22.484], [5.481, 6.202, 20.974], [5.493, 9.411, 19.138], [9.488, 7.944, 20.205], [6.925, 4.128, 15.868], [0.753, 4.238, 16.095], [9.6, 5.844, 18.771], [2.045, 4.091, 11.901], [2.902, 7.765, 22.23], [7.912, 8.287, 17.288], [1.114, 4.415, 20.791], [5.375, 2.669, 20.944], [7.836, 1.002, 22.122], [0.444, 6.411, 20.774], [5.111, 7.766, 16.415], [2.236, 4.614, 18.084], [4.657, 0.786, 18.306], [2.662, 4.418, 22.093], [3.463, 9.72, 22.679], [8.904, 3.824, 20.313], [7.22, 6.864, 19.854], [0.043, 2.613, 21.051], [0.667, 0.559, 14.136], [6.081, 8.151, 21.775], [6.93, 5.99, 22.471], [3.868, 4.322, 20.448], [6.396, 4.388, 20.567], [5.042, 6.068, 18.81], [8.796, 9.523, 22.084], [1.207, 8.36, 21.321], [4.591, 6.275, 15.206], [3.272, 2.225, 17.578], [3.771, 9.292, 15.453], [7.922, 4.862, 18.843], [8.057, 7.624, 21.645], [7.654, 0.186, 14.998], [9.204, 2.672, 22.603], [2.148, 9.851, 14.695], [1.531, 2.748, 22.656], [1.632, 6.174, 22.535], [1.186, 0.756, 21.115], [10.102, 7.074, 16.274], [6.157, 7.729, 18.158], [8.65, 4.859, 15.121], [7.183, 5.924, 17.176], [10.293, 9.852, 20.522], [3.935, 7.792, 20.572], [7.825, 3.412, 17.524], [1.314, 2.692, 17.306], [6.219, 0.059, 22.861], [4.132, 4.236, 18.322], [3.514, 9.995, 17.284], [10.31, 9.759, 18.567], [5.333, 2.689, 18.889], [1.272, 5.966, 16.89], [8.165, 6.78, 15.511], [6.422, 5.829, 14.676], [7.968, 4.316, 21.969], [2.691, 6.807, 15.81], [6.499, 0.941, 20.557], [1.156, 7.141, 18.654], [0.494, 1.518, 15.886], [6.729, 2.755, 22.452], [9.36, 6.048, 21.981], [3.885, 0.943, 20.608], [4.087, 6.03, 22.493], [9.733, 7.896, 18.12], [2.761, 1.138, 22.254], [0.352, 2.404, 18.946], [3.968, 2.311, 14.151], [5.486, 0.634, 10.537], [1.245, 9.942, 12.058], [5.72, 7.662, 8.726], [8.803, 1.33, 18.135], [4.583, 7.913, 13.813], [2.781, 8.575, 18.85], [8.882, 1.601, 10.487], [9.59, 1.71, 13.143], [10.273, 8.256, 11.954], [7.461, 8.84, 11.225], [10.051, 3.551, 14.838]]}, "structure_after_r2SCAN": {"cell_angstrom": [10.5, 10.5, 28.0], "elements": "O O O Si O O O Si Si Si O O O O Si O O O O O O O O O O Si Si O O O Si Si O Si O O Si O O O Si Si Si O Si O O Si O O O O O O O O Si O Si O O Si Si O Si O Si Si O Si O O O Hf O O Hf O O Hf O O O Hf O O Hf Hf Hf O O Hf Hf O O O Hf Hf O O O O O O O Hf O Hf Hf Hf O O O O O O O Hf O O Hf O O Hf O Hf O O O Hf Hf O Hf O O O O O O O O Hf Hf O Na Na O Na Na O Na O O Na Li Li", "tags": "100111011010110110000010100110101110001000001010011100100010110000110111221221111112122221112211212222122111121212221111221121111111212112222121111111111111", "positions_angstrom": [[6.324, 2.228, 14.833], [8.244, 7.063, 5.139], [1.873, 1.411, 6.958], [2.863, 5.191, 11.209], [3.585, 6.264, 12.186], [2.145, 6.241, 10.171], [1.326, 9.439, 7.227], [7.222, 6.274, 10.88], [9.924, 2.599, 9.649], [7.905, 9.722, 8.434], [7.101, 2.242, 12.164], [9.821, 8.393, 6.417], [8.426, 7.209, 11.222], [4.892, 3.686, 12.674], [4.308, 3.884, 6.347], [6.2, 0.459, 16.852], [5.804, 2.969, 10.138], [9.495, 9.501, 8.764], [7.973, 9.884, 5.223], [5.726, 4.216, 5.624], [7.394, 2.097, 5.491], [3.8, 10.243, 7.452], [7.614, 8.121, 13.856], [7.485, 3.846, 7.54], [7.286, 5.9, 9.226], [7.238, 3.66, 5.927], [0.405, 1.994, 6.707], [1.734, 1.972, 13.27], [7.04, 4.845, 11.584], [1.698, 5.361, 7.694], [6.375, 0.7, 15.275], [2.68, 9.256, 8.075], [3.721, 4.308, 10.226], [2.583, 10.128, 11.142], [3.02, 1.244, 11.242], [7.784, 0.582, 7.553], [1.443, 4.853, 6.163], [3.001, 4.612, 5.653], [5.776, 7.216, 11.095], [8.394, 4.509, 5.149], [8.338, 4.94, 8.398], [3.43, 1.327, 7.348], [1.965, 6.646, 8.633], [0.536, 7.417, 8.69], [8.314, 9.552, 13.75], [4.382, 4.26, 7.951], [9.307, 4.123, 9.443], [0.031, 8.687, 7.82], [7.431, 8.528, 7.396], [2.392, 9.744, 9.562], [0.814, 2.491, 10.491], [7.969, 10.302, 12.272], [0.649, 3.451, 6.07], [0.347, 5.81, 5.36], [6.893, 9.634, 9.634], [4.195, 2.248, 6.26], [9.213, 5.822, 5.675], [9.158, 5.789, 7.302], [6.144, 3.496, 11.744], [9.852, 1.128, 5.827], [5.113, 0.028, 14.496], [1.879, 2.428, 11.751], [8.248, 0.815, 5.999], [3.086, 7.684, 8.014], [8.273, 8.459, 5.98], [10.147, 2.132, 8.103], [4.499, 7.654, 12.067], [4.486, 3.312, 9.274], [3.798, 1.894, 8.82], [8.478, 1.389, 12.034], [3.865, 9.06, 11.47], [9.886, 9.33, 13.812], [9.148, 0.746, 20.237], [5.224, 9.583, 20.938], [4.745, 4.332, 15.99], [3.95, 2.44, 22.136], [5.423, 5.903, 20.626], [5.433, 9.103, 18.795], [9.432, 7.643, 19.849], [6.905, 3.974, 15.53], [0.499, 3.835, 15.837], [9.548, 5.546, 18.405], [2.014, 4.086, 11.988], [2.844, 7.466, 21.882], [7.813, 8.014, 16.9], [1.056, 4.116, 20.443], [5.317, 2.37, 20.595], [7.777, 0.703, 21.774], [0.386, 6.112, 20.425], [4.797, 7.423, 16.182], [2.175, 4.324, 17.7], [4.635, 0.522, 18.042], [2.603, 4.119, 21.745], [3.404, 9.42, 22.331], [8.848, 3.537, 19.962], [7.152, 6.593, 19.492], [-0.015, 2.314, 20.702], [0.745, 0.312, 13.97], [6.023, 7.851, 21.427], [6.872, 5.691, 22.123], [3.81, 4.023, 20.1], [6.338, 4.089, 20.218], [5.012, 5.74, 18.465], [8.738, 9.224, 21.736], [1.149, 8.061, 20.973], [4.415, 5.952, 14.792], [3.276, 1.974, 17.214], [3.901, 9.142, 15.19], [7.862, 4.581, 18.504], [7.998, 7.325, 21.297], [7.812, 0.068, 14.893], [9.146, 2.373, 22.255], [2.27, 9.605, 14.357], [1.472, 2.449, 22.308], [1.574, 5.874, 22.186], [1.128, 0.457, 20.767], [10.006, 6.809, 15.898], [6.065, 7.417, 17.798], [8.56, 4.692, 14.683], [7.132, 5.677, 16.845], [10.235, 9.553, 20.174], [3.877, 7.493, 20.224], [7.796, 3.18, 17.149], [1.279, 2.387, 17.029], [6.161, -0.24, 22.513], [4.071, 3.95, 17.958], [3.486, 9.795, 16.99], [10.212, 9.476, 18.219], [5.296, 2.43, 18.551], [1.098, 5.584, 16.506], [8.066, 6.636, 15.156], [6.339, 5.746, 14.41], [7.91, 4.017, 21.621], [2.475, 6.184, 15.25], [6.441, 0.642, 20.209], [1.079, 6.865, 18.224], [0.542, 1.034, 15.771], [6.671, 2.456, 22.104], [9.302, 5.749, 21.633], [3.827, 0.644, 20.26], [4.028, 5.731, 22.144], [9.672, 7.618, 17.766], [2.703, 0.839, 21.906], [0.325, 2.091, 18.649], [4.011, 2.312, 14.245], [5.64, 0.641, 10.765], [1.224, 9.926, 11.901], [5.702, 7.738, 8.718], [8.799, 1.02, 17.74], [4.673, 7.836, 13.646], [2.777, 8.222, 18.434], [8.905, 1.621, 10.449], [9.616, 1.684, 13.095], [10.408, 8.057, 11.866], [7.54, 8.836, 11.164], [9.904, 3.337, 14.396]]}, "run_times": ["melt and quench of 2 cells with the learned potential PET-MAD, 64 runs (156 atoms): 2,071 to 7,393 s each on 4 vCPUs (AMD EPYC, Intel Xeon).", "r²SCAN relaxation, 126 runs (156 atoms): 105 to 1,042 s each on 16 vCPUs (AMD EPYC, Intel Xeon).", "HSE06 single point, 4 runs (156 atoms): 309 to 415 s each on 16 vCPUs (AMD EPYC)."]}